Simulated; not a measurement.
{"formula": "Mn3PSe8", "space_group": "R-3m", "property": "magnetic ordering temperature, exchange couplings and magnons", "method": {"name": "r²SCAN+rVV10 fit to collinear orders' energies, with a classical Monte Carlo", "program": "The DFT code and UppASD 6.0.2", "known_error": "On insulators in our tests, it came within a quarter of the measured ordering temperature for 8 of 17, and was mostly too high."}, "notes": ["The couplings are from the energies of collinear orders, with the relaxed crystal held. 14 runs were made, in cells of up to 24 atoms. The k-meshes have 72 to 196 points.", "The Curie–Weiss temperature is much rougher than an ordering temperature, and can have the wrong sign where couplings compete.", "A coupling's neighbours are the number of such pairs that an atom of its first site has, on average.", "With the same couplings, quantum spins S would have mean-field and Curie–Weiss temperatures (S + 1)/S times as large as these classical ones.", "For Cr, Mn, Fe and Ni, r²SCAN's couplings are about 1.2 to 2.2 times too strong (judging by Alaei et al., arXiv:2504.15764). Classical spins order too low, which partly hides that in the temperature.", "The remaining notes are on the crystal's structure and ground state.", "r²SCAN+rVV10 can choose the wrong magnetic order, or give one to a crystal that really has none."], "caution": "Some of these results are doubtful; see the notes after them.", "values": {"neel_temperature_K": 241, "mean_field_temperature_K": 390, "curie_weiss_temperature_K": 346, "model_keeps_the_order": true, "magnon_bandwidth_meV": 127, "fastest_magnon_speed_km_per_s": 7.4, "slowest_magnon_speed_km_per_s": 3.8, "mean_spins_with_what_they_induce_μB": {"Mn": 2.7}, "chief_couplings": [{"pair": "Mn–Mn", "distance_Å": 3.53, "neighbours": 4, "spins": "parallel", "J_meV": 19.1}, {"pair": "Mn–Mn", "distance_Å": 6.11, "neighbours": 4, "spins": "parallel", "J_meV": 8.6}, {"pair": "Mn–Mn", "distance_Å": 6.3, "neighbours": 4, "spins": "opposed", "J_meV": -0.39}, {"pair": "Mn–Mn", "distance_Å": 7.06, "neighbours": 4, "spins": "parallel", "J_meV": -7.5}, {"pair": "Mn–Mn", "distance_Å": 7.06, "neighbours": 2, "spins": "parallel", "J_meV": 7.2}, {"pair": "Mn–Mn", "distance_Å": 7.22, "neighbours": 4, "spins": "opposed", "J_meV": -1.0}]}, "structure": {"cell": {"a": 7.059, "c": 17.889}, "sites": [["Mn", "9d", 0.5, 0, 0.5], ["P", "3b", 0, 0, 0.5], ["Se", "6c", 0, 0, 0.2451], ["Se", "18h", 0.1665, 0.8335, 0.0894]], "relaxed_in": "r²SCAN+rVV10", "starting_structure": "a guess, made by putting other elements into another crystal's structure, and relaxing or resizing it with learned potentials"}, "ground_state": {"method": "r²SCAN+rVV10", "program": "dft", "energy_above_hull_meV_per_atom": 34, "magnetic_order": "antiferromagnetic"}, "notes_on_the_results": {"notes": ["Some of its fitted couplings may be false, so none of these values can be relied on.", "They are fitted to E = −Σ J e·e over pairs of unit vectors, so a positive J favours parallel spins. There are 7 couplings, out to 7.2 Å, which take in those of longer bonds. Of the couplings, 1 is too small to tell from none, and taken as none. The fit misses the energies by 0.52 meV per spin, where those energies span 79 meV per spin. In this method it is a metal, whose couplings can reach much further than these cells show, so the fit is rougher than an insulator's.", "All of one atom's couplings add up to: Mn +101 meV. In such a sum each counts as positive where it favours this order. In the model, parallel spins lie 5.7 meV per spin above this order, with the structure held.", "In the model this order is stable against every small turn, so no spiral, canting or other order lies lower.", "The magnons are from linear spin-wave theory without anisotropy. The higher magnons would be broadened by the electrons' spin flips.", "The fit has strong couplings of opposite signs at about 7.1 Å. They may stand in for a longer bond that it lacks, in which case its ordering temperature and magnons may be far off.", "The remaining notes are on the crystal's structure and ground state.", "Calculated moments can open a gap as narrow as this crystal's in one that is really a metal, as r²SCAN's do in TaSe₂, though a real gap may also be wider."]}, "run_times": {"this_property": ["r²SCAN+rVV10 single point, 14 runs (spin-polarised): from 13 s (12 atoms, 196 k-points) to 65 s (24 atoms, 81 k-points) on 16 vCPUs, summing to 7.3 min.", "UppASD, classical Heisenberg Monte Carlo temperature scan with the model's ground state and spin waves (6 spins and 66 couplings per cell, supercells of some thousands of spins): 28 s on 16 vCPUs (Intel Xeon).", "Together these used 2.1 vCPU-hours."]}}